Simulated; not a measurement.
{"formula": "Tl4MnPu3O12", "space_group": "Im-3m", "property": "relaxed structure and formation energy", "method": {"name": "r²SCAN+U (U = 1.7 eV on Mn and 1 eV on Pu)", "program": "dft", "known_error": "On 18 oxides and halides of Np and Pu in our tests, each left out of the fit of its elements' energies, it missed measured formation enthalpies by 0.04 eV per atom on average, but, partly against estimated enthalpies, it put some halides 0.05 to 0.27 too low."}, "notes": ["A learned potential took the relaxation's first steps, and DFT finished it. No distortion of lower symmetry was looked for, except any that an order of spins or orbitals brings, so the crystal may be unstable against one.", "The values with spin–orbit coupling rest on a further run, with no atom moved and the spins started along c. All the others leave it out.", "The hull is built from a list of measured and predicted phases of these elements, in the same method. Most of those were relaxed by a learned potential and then loosely by DFT, which in a few left the potential's cell as it was.", "The energies of the metals with a U, and of O₂, F₂ and Cl₂, each have a shift that is fitted to measured formation enthalpies.", "The density takes Pu's mass number as 244.", "A label such as O1 counts that element's sites, in the structure's order.", "The formation energy is relative to hcp Tl, Mn's fitted energy, Pu's fitted energy and O₂'s fitted energy.", "Our list of phases has no other structure of this formula, so none was compared.", "The moments on plutonium are the spins alone, without the orbital moment, which opposes the spin and is usually as large or larger. The real moments on plutonium, and their order, may be quite different, or they may vanish.", "Plutonium has no stable isotope, so this crystal is radioactive.", "The formation energy isn't corrected for spin–orbit coupling.", "In our tests on oxides, the gap in r²SCAN with a U missed measured ones by 0.5 eV on average, and was about as often too wide as too narrow.", "r²SCAN+U can choose the wrong magnetic order, or give one to a crystal that really has none."], "caution": "Some of these results are doubtful; see the notes after them.", "structure": {"cell": {"a": 8.505}, "sites": [["Tl", "8c", 0.25, 0.25, 0.25], ["Mn", "2a", 0, 0, 0], ["Pu", "6b", 0, 0.5, 0.5], ["O", "12d", 0.25, 0, 0.5], ["O", "12e", 0.2683, 0, 0]], "relaxed_in": "r²SCAN+U (U = 1.7 eV on Mn and 1 eV on Pu)", "before_relaxation": {"source": "a calculated one from the Alexandria database", "space_group": "Im-3m", "cell": {"a": 8.576}, "sites": [["Tl", "8c", 0.25, 0.25, 0.25], ["Mn", "2a", 0, 0, 0], ["Pu", "6b", 0, 0.5, 0.5], ["O", "12d", 0.25, 0, 0.5], ["O", "12e", 0.2694, 0, 0]]}}, "values": {"formation_energy_eV_per_atom": -2.015, "energy_above_hull_meV_per_atom": 225, "band_gap_eV": 0.88, "density_g_per_cm3": 9.7, "volume_Å3_per_atom": 15.38, "magnetic_order": "ferromagnetic", "kind_of_order_is_decided_in_this_method": true, "net_moment_μB_per_formula_unit": 11.0, "band_gap_with_spin_orbit_eV": 0.79, "dimensions_of_bonding": 3, "is_polar": false, "nearest_neighbours_Å": {"Pu–O": 1.97, "Mn–O": 2.28, "Tl–O": 3.01}, "neighbours": {"Tl": "12 O at 3.01 Å [TlO₁₂ cuboctahedron]", "Mn": "6 O at 2.28 Å [MnO₆ octahedron]", "Pu": "6 O (2 at 1.97 and 4 at 2.13 Å) [PuO₆ octahedron]", "O1": "2 Pu at 2.13 Å (180° apart) and 4 Tl at 3.01 Å", "O2": "1 Pu at 1.97 Å, 1 Mn at 2.28 Å and 4 Tl at 3.01 Å"}, "shortest_distances_of_other_pairs_Å": {"Tl–Mn": 3.68, "Tl–Pu": 3.68}, "lowest_mixture_of_other_formulas": [{"formula": "PuO2", "space_group": "Fm-3m", "share_of_atoms": 0.45, "formation_energy_eV_per_atom": -3.613, "structure_is_from": "the Materials Project"}, {"formula": "Tl4O3", "space_group": "P2_1/m", "share_of_atoms": 0.204, "formation_energy_eV_per_atom": -0.791, "structure_is_from": "the Materials Project"}, {"formula": "Tl2O3", "space_group": "Ia-3", "share_of_atoms": 0.188, "formation_energy_eV_per_atom": -0.872, "structure_is_from": "the Materials Project"}, {"formula": "TlMn6O12", "space_group": "C2/m", "share_of_atoms": 0.158, "formation_energy_eV_per_atom": -1.829, "structure_is_by_analogy": true}], "energy_above_that_mixture_meV_per_atom": 225}, "notes_on_the_results": {"notes": ["Through its 12 O, Tl shares faces with 6 Tl, 2 Mn and 6 Pu, and corners with 12 Tl. Through its 6 O, Mn shares faces with 8 Tl, and corners with 6 Pu. Through its 6 O, Pu shares faces with 8 Tl, and corners with 2 Mn and 4 Pu (Pu–O–Pu 180°).", "The gap depends on the magnetic order: on the k-points of the final runs in r²SCAN+U, an order with opposed spins at +11.2 meV per Mn or Pu atom has a gap about 0.3 eV wider than the given order's.", "An order of the f orbitals shifts atoms by up to 0.06 Å, which is averaged out in the structure that is given. Before that averaging, Pu has 6 O (2 at 1.97, 2 at 2.07 and 2 at 2.18 Å).", "Occupations of the d and f shells' natural orbitals, out of 1 for each spin, with U = 1.7 eV on Mn and 1 eV on Pu: Mn, majority 0.99 × 3, 0.96 × 2 and minority 0.08 × 2, 0.02 × 3; Pu, majority 0.99, 0.97, 0.58, 0.40, 0.29, 0.25, 0.23 and minority 0.29, 0.26, 0.21, 0.14, 0.13, 0.08, 0.01. These 5f orbitals are found without spin–orbit coupling, which would mix them, so the real states are combinations of them.", "The electrons with a U may settle in several states, and this is the lowest that a search found in this cell. The orbitals with a U have less symmetry than the starting structure, and the atoms were free to follow.", "Whether the band gap is direct is left open, since the calculated cell is nearly 4 copies of a smaller one, whose bands it folds together.", "Spin–orbit coupling changes the gap by at most a third, and on average narrows the direct gaps by under a third of the least one, so the bands are taken not to be inverted by it."]}, "run_times": {"relaxation_and_ground_state": ["The learned potential PET-OMat, first guess at the structure, which DFT may not use (20 atoms): 12 s on 4 vCPUs (AMD EPYC).", "r²SCAN+U single point, 9 runs (20 atoms, spin-polarised): from 27 s to 1.8 min (both of those: 3×3×3 k-mesh) on 4 vCPUs (Intel Xeon), summing to 8.7 min.", "r²SCAN+U single point, 5 runs (spin-polarised): from 23 s (40 atoms, 16 k-points, light settings) to 3.4 min (80 atoms, 8 k-points, light settings) on 16 vCPUs, summing to 8.1 min.", "r²SCAN+U search for the lowest filling of the orbitals, 3 runs (20 atoms, 2×2×2 k-mesh, spin-polarised, light settings): 52 s to 13 min each on 4 vCPUs (Intel Xeon), summing to 14 min.", "r²SCAN+U relaxation (20 atoms, 3×3×3 k-mesh, spin-polarised, 5 steps): 3.7 min on 4 vCPUs (Intel Xeon).", "r²SCAN+U relaxation, 7 runs (spin-polarised): from 1.9 min (20 atoms, 4×4×4 k-mesh, 6 steps) to 2.0 h (80 atoms, 16 k-points, 16 steps) on 16 vCPUs (Intel Xeon), summing to 2.4 h.", "r²SCAN+U relaxation (80 atoms, 64 k-points, spin-polarised, 2 steps): 40 min on 32 vCPUs (Intel Xeon).", "r²SCAN+U single point with band energies, 3 runs (20 atoms, spin-polarised): from 33 s (32 k-points, bands at 14 k-points) to 2.4 min (256 k-points, bands at 89 k-points) on 16 vCPUs (Intel Xeon), summing to 4.9 min.", "r²SCAN+U+SOC single point with band energies, 2 runs (20 atoms, 32 k-points): 7.9 min (bands at 14 k-points) and 44 min (with a search for the band edges over many further k-points) on 16 vCPUs (Intel Xeon).", "Together these used 79 vCPU-hours."]}}